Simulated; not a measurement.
{"stack_from_the_bottom_up": "Re(0001) | Mo(110)", "subject": "The electrical resistance and the adhesion of a clean, sharp join of two conductors, as at the floor of a via in a chip's wiring.", "series": ["Sharp joins with Re(0001) (what changes is the other conductor, and with it the match of the lattices)", "Sharp joins with Mo(110) (what changes is the other conductor, and with it the match of the lattices)"], "method": {"structure": "Plane-wave PAW r²SCAN in our DFT code, at 0 K, with a smooth cutoff centred on 450 eV and no spin–orbit coupling. The slab has 145 atoms and 99 Å², with vacuum beyond it and a dipole correction. Its crystals share one plane lattice, at which each bulk was relaxed along the normal. Each lead's outer planes keep that bulk's spacing, and the upper ones move as one block. The rest was relaxed with 10 k-points in the plane and 0.2 eV of Gaussian smearing, without spin.", "search": "The learned potentials PET-MAD-XS and PET-MAD proposed forms, in 360 relaxations and short anneals. Those varied each crystal's translation and twin, and the number of each lead's atoms at its face (by whole formula units), which come from or go to its bulk. 2 of 2 independent searches ended within 0.01 J/m² of PET-MAD's lowest. r²SCAN relaxed 4 forms, and the lowest that kept both leads' crystals whole is given. The faces, their terminations and orientation, and the repeat were chosen, and not searched. The interfaces were kept sharp, so mixing and reaction weren't tried.", "resistance": "Landauer transmission at zero bias between two semi-infinite perfect crystals, from plane-wave PAW DFT in our DFT code, in r²SCAN, PBEsol, LAK (the meta-GGA of Lebeda, Aschebrock and Kümmel) and PBEsol+SOC (with spin–orbit coupling), all on one structure. The junction's potential comes from a slab of 290 atoms, with about 15 Å or more of each crystal, k-points that span 38 Å or more, a Gaussian smearing of 0.1 eV and no search for lower electronic states. Each crystal's potential comes from a bulk run of its own. The plane waves fade out smoothly around 450 eV in r²SCAN, 330 eV in PBEsol, 570 eV in LAK and 330 eV in PBEsol+SOC. The conductance per area, G, is averaged over the electrons' energies at 300 K, with the atoms at rest, and is summed over 50 inequivalent k-points in r²SCAN, on a fixed mesh of 12×8. With G₁ and G₂ the perfect crystals' ballistic conductances, the specific resistance is 1/G − (1/G₁ + 1/G₂)/2, a formula that takes the arriving electrons' directions to be randomised. 1 fΩ m² is 10⁻¹⁵ Ω m².", "adhesion": "The work of adhesion parts two materials. A bare lead is left with a perfect, pure face, for which any atoms come from or go to its bulk. Each half keeps the stack's plane lattice, and was shaken and relaxed by r²SCAN, with no search for reconstructions. The energies are single points with 18 k-points and 0.15 eV of smearing, extrapolated to none, each with a search for lower electronic states, which tries other magnetic orders in r²SCAN only. PBEsol and RPBE use r²SCAN's structures, scaled evenly to their own mean volume of the two leads."}, "checks_and_errors": {"resistance": "This method missed its lab check. On sharp joins of 27 pairs of elemental metals, the main method differed from the resistances measured in cold, mostly sputtered multilayers by a factor of 1.8 on average, with 16 too high, and several off by over threefold. A magnet counted by a quarter of the sum of its two spins' resistances. Without the 4 pairs that mix most in those samples the mean factor was 1.6. Where two pairs' measurements differ by over 75%, it ordered them rightly 83% of the time. Through a layer of h-BN it was many orders of magnitude under the one measurement, whose transferred sheet may not have been in clean contact. We found no usable measurement for a conducting liner, a residue or a compound's join. As a second code, SIESTA with TBtrans repeated 88 of our smaller junctions in PBEsol, on the same structures and by the same formula. Of those, 53 had a liner or residue, and 81 were drawn at random. It gave no result on 2 more. It hadn't finished 2 more. Our DFT code's whole resistance differed from SIESTA's by a median 1.9%, and by at most 17%.", "adhesion": "Works of adhesion missed our lab check, on 12 similar pairs, nearly all with Cu. Clean cells at 0 K differed from the measurements, most of which were made hot, by 99% of their size on average (10 too high).", "our_tests_of_these_stacks": "In 12 stacks, longer leads with refined k-points moved the resistance by under 4%, but by 9% through graphene. In eight, denser k-points moved the work by under 1%. Relaxing 4 Å more of each lead moved the work by up to 3%, and the resistance by up to 4% in six joins and by 5, 9 and 21% through three crystalline films. In 12 joins drawn at random, a search of twice the effort from another seed found a form over 0.01 J/m² lower once, by 0.02 J/m². Another orientation can change both values far more.", "limits": "A real join is often rough, mixed or contaminated. A small repeat has no widely spaced misfit dislocations, and fixes the crystals' orientation and strain."}, "layers_in_r²SCAN": {"lower Re": {"crystal": "hcp", "surface_cells": 15, "principal_strains_in_the_plane_percent": [0.4, -0.6], "strain_along_the_normal_percent": 0.1}, "upper Mo": {"crystal": "bcc", "surface_cells": 14, "principal_strains_in_the_plane_percent": [0.7, -0.4], "strain_along_the_normal_percent": -0.1, "least_angle_between_its_closest_rows_and_those_of_the_crystal_below_deg": 11}, "atoms_added_to_the_lower_and_the_upper_lead's_perfect_face": [0, 0]}, "resistance": {"by_method": {"r²SCAN": {"specific_resistance_fOhm_m2": 0.81, "conductance_per_fOhm_m2": 0.637, "perfect_crystal's_ballistic_conductance_per_fOhm_m2": {"lower Re": 1.52, "upper Mo": 1.16}, "percent_of_channels_reflected": {"lower Re": 58.2, "upper Mo": 45.0}, "percent_that_must_reflect_for_want_of_a_channel_at_the_same_wavevector_of_this_cell": {"lower Re": 24.0, "upper Mo": 0.0}, "change_in_the_resistance_on_every_other_k_point_percent": 3.0}, "PBEsol": {"specific_resistance_fOhm_m2": 0.768, "conductance_per_fOhm_m2": 0.6628, "perfect_crystal's_ballistic_conductance_per_fOhm_m2": {"lower Re": 1.55, "upper Mo": 1.2}, "percent_of_channels_reflected": {"lower Re": 57.2, "upper Mo": 44.6}, "percent_that_must_reflect_for_want_of_a_channel_at_the_same_wavevector_of_this_cell": {"lower Re": 23.0, "upper Mo": 0.0}, "change_in_the_resistance_on_every_other_k_point_percent": 2.0}, "LAK": {"specific_resistance_fOhm_m2": 0.877, "conductance_per_fOhm_m2": 0.5995, "perfect_crystal's_ballistic_conductance_per_fOhm_m2": {"lower Re": 1.46, "upper Mo": 1.11}, "percent_of_channels_reflected": {"lower Re": 59.1, "upper Mo": 46.0}, "percent_that_must_reflect_for_want_of_a_channel_at_the_same_wavevector_of_this_cell": {"lower Re": 25.0, "upper Mo": 1.0}, "change_in_the_resistance_on_every_other_k_point_percent": 3.2}, "PBEsol+SOC": {"specific_resistance_fOhm_m2": 1.05, "conductance_per_fOhm_m2": 0.5147, "perfect_crystal's_ballistic_conductance_per_fOhm_m2": {"lower Re": 1.06, "upper Mo": 1.18}, "percent_of_channels_reflected": {"lower Re": 51.6, "upper Mo": 56.4}, "percent_that_must_reflect_for_want_of_a_channel_at_the_same_wavevector_of_this_cell": {"lower Re": 5.0, "upper Mo": 14.0}, "change_in_the_resistance_on_every_other_k_point_percent": 3.2}}, "range_across_methods_as_percent_of_their_mean": 32.1, "what_it_adds_to_a_via_of_10_by_10_nm_in_r²SCAN_ohm": 8.1, "specific_resistance_if_the_join_scattered_every_electron_at_random_from_r²SCAN's_leads_fOhm_m2": 0.76}, "adhesion": {"lower Re | upper Mo": {"work_of_adhesion_J_m2": {"r²SCAN": 4.84, "PBEsol": 5.13, "RPBE": 4.19}, "work_functions_of_the_parted_faces_in_r²SCAN_eV": {"lower half": 5.03, "upper half": 4.51}}}, "with_copper_for_comparison": {"Re(0001) | Cu(111)": {"specific_resistance_fOhm_m2": {"r²SCAN": 1.43, "PBEsol": 1.38, "LAK": 1.62, "PBEsol+SOC": 1.69}, "work_of_adhesion_J_m2": {"r²SCAN": 3.27, "PBEsol": 3.54, "RPBE": 2.57}}, "Cu(111) | Mo(110)": {"specific_resistance_fOhm_m2": {"r²SCAN": 1.46, "PBEsol": 1.39, "LAK": 1.53}, "work_of_adhesion_J_m2": {"r²SCAN": 3.58, "PBEsol": 3.82, "RPBE": 2.85}}}, "bonds_and_charges_in_r²SCAN": {"lower Re | upper Mo": {"spacing_of_the_two_first_layers_A": 2.32, "their_ranges_of_heights_A": [0.12, 0.14], "pairs_of_the_two_materials": {"Re-Mo": {"shortest_A": 2.52, "within_3.48_A": {"per_nm2": 48.7, "mean_A": 2.93}}}, "atoms_at_the_interface": {"lower Re": {"Re": {"atoms": 15, "mean_bader_charge_e": -0.18}}, "upper Mo": {"Mo": {"atoms": 14, "mean_bader_charge_e": 0.16}}}}, "the leads' deeper relaxed planes": {"lower Re": {"Re": {"atoms": 30, "mean_bader_charge_e": 0.02}}, "upper Mo": {"Mo": {"atoms": 28, "mean_bader_charge_e": 0.01}}}, "net_bader_charge_e_per_nm2": {"lower Re": -2.3, "upper Mo": 2.3}}, "structure": {"about": "The relaxed slab. Its first 30 atoms and its next 28 are perfect crystal, which the lower and the upper lead continue.", "cell_A": [[8.2304, 0.0, 0.0], [1.4475, 11.9745, 0.0], [0.0, 0.0, 34.0]], "atoms_A": [["Re", -0.002, 0.003, 8.733], ["Re", 6.871, 2.398, 8.733], ["Re", 5.515, 4.793, 8.733], ["Re", 4.158, 7.188, 8.733], ["Re", 2.802, 9.583, 8.733], ["Re", 2.741, 0.003, 8.733], ["Re", 1.384, 2.398, 8.733], ["Re", 8.258, 4.793, 8.733], ["Re", 6.902, 7.188, 8.733], ["Re", 5.545, 9.583, 8.733], ["Re", 5.484, 0.003, 8.733], ["Re", 4.128, 2.398, 8.733], ["Re", 2.771, 4.793, 8.733], ["Re", 1.415, 7.188, 8.733], ["Re", 8.289, 9.583, 8.733], ["Re", 2.817, 11.173, 6.5], ["Re", 8.243, 1.594, 6.5], ["Re", 6.886, 3.988, 6.5], ["Re", 5.53, 6.383, 6.5], ["Re", 4.173, 8.778, 6.5], ["Re", 5.56, 11.173, 6.5], ["Re", 2.756, 1.594, 6.5], ["Re", 1.399, 3.988, 6.5], ["Re", 8.273, 6.383, 6.5], ["Re", 6.917, 8.778, 6.5], ["Re", 8.304, 11.173, 6.5], ["Re", 5.499, 1.594, 6.5], ["Re", 4.143, 3.988, 6.5], ["Re", 2.786, 6.383, 6.5], ["Re", 1.43, 8.778, 6.5], ["Mo", 3.979, 3.545, 24.441], ["Mo", 3.081, 0.979, 24.441], ["Mo", 3.631, 10.387, 24.441], ["Mo", 2.732, 7.821, 24.441], ["Mo", 1.834, 5.255, 24.441], ["Mo", 0.936, 2.689, 24.441], ["Mo", 0.038, 0.123, 24.441], ["Mo", 8.818, 9.532, 24.441], ["Mo", 7.92, 6.966, 24.441], ["Mo", 7.022, 4.4, 24.441], ["Mo", 6.124, 1.834, 24.441], ["Mo", 6.673, 11.243, 24.441], ["Mo", 5.775, 8.677, 24.441], ["Mo", 4.877, 6.111, 24.441], ["Mo", 5.501, 3.972, 26.667], ["Mo", 4.602, 1.406, 26.667], ["Mo", 5.152, 10.815, 26.667], ["Mo", 4.254, 8.249, 26.667], ["Mo", 3.356, 5.683, 26.667], ["Mo", 2.458, 3.117, 26.667], ["Mo", 1.56, 0.551, 26.667], ["Mo", 2.109, 9.96, 26.667], ["Mo", 1.211, 7.394, 26.667], ["Mo", 8.543, 4.828, 26.667], ["Mo", 7.645, 2.262, 26.667], ["Mo", 8.195, 11.67, 26.667], ["Mo", 7.297, 9.104, 26.667], ["Mo", 6.399, 6.538, 26.667], ["Re", 2.883, 11.21, 15.411], ["Re", 8.339, 1.522, 15.415], ["Re", 6.932, 4.045, 15.466], ["Re", 5.348, 6.335, 15.487], ["Re", 4.053, 8.923, 15.386], ["Re", 5.775, 11.256, 15.373], ["Re", 2.838, 1.517, 15.473], ["Re", 1.399, 3.972, 15.465], ["Re", 8.185, 6.423, 15.457], ["Re", 6.679, 8.692, 15.393], ["Re", 8.424, 11.012, 15.372], ["Re", 5.675, 1.626, 15.49], ["Re", 4.091, 3.905, 15.48], ["Re", 2.693, 6.429, 15.418], ["Re", 1.339, 8.725, 15.417], ["Re", 0.005, 0.016, 13.179], ["Re", 6.888, 2.392, 13.22], ["Re", 5.517, 4.779, 13.257], ["Re", 4.158, 7.202, 13.214], ["Re", 2.754, 9.567, 13.169], ["Re", 2.74, -0.006, 13.204], ["Re", 1.424, 2.41, 13.23], ["Re", 8.262, 4.777, 13.234], ["Re", 6.886, 7.157, 13.217], ["Re", 5.525, 9.59, 13.144], ["Re", 5.499, 0.007, 13.168], ["Re", 4.15, 2.388, 13.249], ["Re", 2.789, 4.803, 13.231], ["Re", 1.393, 7.177, 13.19], ["Re", 8.238, 9.57, 13.16], ["Re", 2.826, 11.182, 10.965], ["Re", 8.256, 1.608, 10.995], ["Re", 6.885, 3.992, 11.004], ["Re", 5.509, 6.364, 10.99], ["Re", 4.161, 8.768, 10.98], ["Re", 5.57, 11.177, 10.975], ["Re", 2.768, 1.596, 10.984], ["Re", 1.398, 3.992, 11.0], ["Re", 8.256, 6.378, 10.989], ["Re", 6.904, 8.761, 10.981], ["Re", 8.314, 11.168, 10.984], ["Re", 5.513, 1.6, 10.977], ["Re", 4.141, 3.977, 10.998], ["Re", 2.776, 6.372, 10.998], ["Re", 1.421, 8.773, 10.973], ["Mo", 7.562, 2.323, 17.779], ["Mo", 8.09, 11.808, 17.74], ["Mo", 7.494, 9.176, 17.725], ["Mo", 6.536, 6.533, 17.75], ["Mo", 5.497, 3.971, 17.743], ["Mo", 4.464, 1.401, 17.752], ["Mo", 4.971, 10.729, 17.713], ["Mo", 4.331, 8.099, 17.752], ["Mo", 3.414, 5.617, 17.783], ["Mo", 2.43, 3.128, 17.805], ["Mo", 1.46, 0.621, 17.792], ["Mo", 2.118, 9.943, 17.668], ["Mo", 1.304, 7.318, 17.792], ["Mo", 8.551, 4.811, 17.809], ["Mo", 0.916, 2.697, 20.027], ["Mo", 0.013, 0.124, 19.977], ["Mo", 8.831, 9.546, 19.971], ["Mo", 7.95, 6.986, 19.991], ["Mo", 7.026, 4.415, 20.008], ["Mo", 6.091, 1.85, 19.999], ["Mo", 6.647, 11.238, 19.958], ["Mo", 5.806, 8.675, 19.958], ["Mo", 4.911, 6.09, 20.003], ["Mo", 3.974, 3.527, 20.006], ["Mo", 3.049, 0.955, 19.985], ["Mo", 3.614, 10.375, 19.961], ["Mo", 2.758, 7.822, 19.981], ["Mo", 1.852, 5.248, 20.029], ["Mo", 2.457, 3.107, 22.219], ["Mo", 1.553, 0.54, 22.208], ["Mo", 2.107, 9.96, 22.199], ["Mo", 1.216, 7.404, 22.211], ["Mo", 8.543, 4.836, 22.222], ["Mo", 7.638, 2.258, 22.215], ["Mo", 8.185, 11.669, 22.201], ["Mo", 7.299, 9.111, 22.207], ["Mo", 6.405, 6.546, 22.217], ["Mo", 5.499, 3.971, 22.23], ["Mo", 4.593, 1.398, 22.218], ["Mo", 5.145, 10.807, 22.205], ["Mo", 4.262, 8.252, 22.201], ["Mo", 3.36, 5.685, 22.214]]}, "run_times": ["r²SCAN relaxation of a bulk crystal, in our DFT code (2 atoms): 6 s on 16 vCPUs (AMD EPYC).", "r²SCAN relaxation of a bulk crystal, in our DFT code (1 atoms): 4 s on 8 vCPUs (AMD EPYC).", "r²SCAN relaxation of the bulk crystals on their common plane lattice, in our DFT code (2 atoms): 34 s on 16 vCPUs (AMD EPYC).", "search for the stack's forms with the learned potentials PET-MAD-XS and PET-MAD, 2 runs (145 atoms): 787 to 803 s each on 16 vCPUs (AMD EPYC).", "r²SCAN relaxation of the stack, in our DFT code, 4 runs (144 to 145 atoms): 548 to 785 s each on 32 vCPUs (AMD EPYC, Intel Xeon).", "r²SCAN single point of a strained bulk crystal, in our DFT code, 2 runs (1 to 2 atoms): 33 to 80 s each on 16 vCPUs (AMD EPYC, Intel Xeon).", "r²SCAN single point, in our DFT code (145 atoms): 2,870 s on 32 vCPUs (Intel Xeon).", "r²SCAN relaxation of one of the parted halves, in our DFT code, 2 runs (70 to 75 atoms): 107 to 242 s each on 16 vCPUs (AMD EPYC, Intel Xeon).", "r²SCAN single point, in our DFT code, 2 runs (70 to 75 atoms): 1,211 to 1,516 s each on 16 vCPUs (AMD EPYC, Intel Xeon).", "PBEsol relaxation of a bulk crystal, in our DFT code (2 atoms): 7 s on 16 vCPUs (AMD EPYC).", "PBEsol relaxation of a bulk crystal, in our DFT code (1 atoms): 6 s on 8 vCPUs (AMD EPYC).", "PBEsol single point, in our DFT code, 2 runs (70 to 75 atoms): 374 to 485 s each on 16 vCPUs (AMD EPYC).", "RPBE relaxation of a bulk crystal, in our DFT code (2 atoms): 9 s on 16 vCPUs (Intel Xeon).", "RPBE relaxation of a bulk crystal, in our DFT code (1 atoms): 6 s on 8 vCPUs (AMD EPYC).", "RPBE single point, in our DFT code, 2 runs (70 to 75 atoms): 613 to 737 s each on 16 vCPUs (Intel Xeon).", "PBEsol single point, in our DFT code (145 atoms): 2,413 s on 32 vCPUs (Intel Xeon).", "RPBE single point, in our DFT code (145 atoms): 1,029 s on 32 vCPUs (Intel Xeon).", "r²SCAN transmission in our DFT code (290 atoms): 8,386 s on 32 vCPUs (Intel Xeon).", "PBEsol transmission in our DFT code (290 atoms): 4,245 s on 32 vCPUs (Intel Xeon).", "LAK transmission in our DFT code, in which at least one calculation stopped for want of memory (290 atoms): 1,345 s on 32 vCPUs (AMD EPYC).", "LAK transmission in our DFT code (290 atoms): 3,769 s on 32 vCPUs (AMD EPYC).", "PBEsol+SOC transmission in our DFT code (290 atoms): 1,114 s on one H100."]}